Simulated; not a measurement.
{"formula": "PbZrO3", "space_group": "Pba2", "property": "Seebeck coefficient against doping and temperature", "of": {"carriers": "holes"}, "method": {"name": "Boltzmann equation at a constant relaxation time, on r²SCAN's bands with spin–orbit coupling", "program": "The DFT code and BoltzTraP2 26.3.1", "known_error": "In our only tests with gaps over 1 eV in r²SCAN, on three oxides and TiCoSb, whose gaps reach 2.2 eV, it fell short of all 14 measured coefficients, typically by a third. Our checks add no k-points between the lines that a note describes, so a value can occasionally be off by several times what they show, above all where many bands cross near an edge, as in a supercell."}, "notes": ["Each mass is that of one parabolic band with as many holes and the same conductivity or Seebeck coefficient.", "The values without an axis are for grains of all orientations side by side.", "While one sign of carrier conducts, the coefficient depends on how the relaxation time changes with energy, and not on its length. The second set of values has scattering in proportion to the density of states, which in doped crystals missed measurements by more, nearly always falling short, and sometimes had the wrong sign.", "The highest power factor is sought among the dopings of 10¹⁷ to 10²¹ per cm³ that give the coefficient the carriers' own sign, and leave the Fermi level within 0.5 eV of the gap.", "Doping only moves the Fermi level in the static crystal's bands, which is crude at 10²¹ per cm³. Phonon drag and polarons are left out, and whether the crystal can be so doped or so heated isn't calculated.", "The remaining notes are on the crystal's structure and ground state.", "The gap in r²SCAN is typically 20 to 30% too narrow, by our tests.", "With spin–orbit coupling a gap in r²SCAN is usually too narrow, so it needn't be nearer the real one than the gap without."], "structure": {"cell": {"a": 5.948, "b": 11.8, "c": 4.185}, "sites": [["Pb", "4c", 0.1912, 0.1344, 0], ["Zr", "4c", 0.2386, 0.3781, 0.4515], ["O", "2a", 0, 0, 0.3893], ["O", "2b", 0, 0.5, 0.4171], ["O", "4c", 0.0307, 0.2394, 0.4129], ["O", "4c", 0.2162, 0.8655, 0.9325]], "relaxed_in": "r²SCAN", "starting_structure": "a calculated one from the Materials Project"}, "values": {"net_doping_per_cm3": [1e+18, 1e+19, 1e+20, 1e+21], "seebeck_coefficient_microvolt_per_K": {"300 K": [577, 380, 193, 55], "600 K": [668, 470, 275, 104], "900 K": [722, 524, 327, 146]}, "seebeck_coefficient_with_scattering_by_density_of_states_microvolt_per_K": {"300 K": [512, 317, 142, 22], "600 K": [608, 410, 218, 50], "900 K": [660, 462, 265, 81]}, "seebeck_coefficient_by_axis_microvolt_per_K": {"a": {"300 K": [570, 374, 189, 56], "600 K": [665, 467, 273, 103], "900 K": [720, 522, 325, 144]}, "b": {"300 K": [570, 374, 189, 52], "600 K": [662, 464, 270, 97], "900 K": [714, 516, 320, 137]}, "c": {"300 K": [592, 394, 202, 58], "600 K": [676, 478, 282, 112], "900 K": [732, 534, 337, 157]}}, "conductivity_over_relaxation_time_1e18_per_ohm_m_s": {"300 K": [0.032, 0.32, 3.2, 26], "600 K": [0.028, 0.28, 2.8, 23], "900 K": [0.023, 0.23, 2.3, 19]}, "conductivity_over_relaxation_time_by_axis_1e18_per_ohm_m_s": {"a": {"300 K": [0.031, 0.31, 3.0, 24], "600 K": [0.026, 0.26, 2.6, 21], "900 K": [0.021, 0.21, 2.1, 17]}, "b": {"300 K": [0.037, 0.37, 3.5, 28], "600 K": [0.031, 0.31, 3.0, 24], "900 K": [0.025, 0.25, 2.4, 19]}, "c": {"300 K": [0.028, 0.29, 3.0, 26], "600 K": [0.027, 0.27, 2.7, 24], "900 K": [0.023, 0.23, 2.3, 20]}}, "fermi_level_below_the_valence_band_top_eV": {"300 K": [-0.1, -0.04, 0.03, 0.17], "600 K": [-0.27, -0.15, -0.03, 0.15], "900 K": [-0.47, -0.29, -0.11, 0.11]}, "conductivity_mass_in_electron_masses": {"300 K": [0.87, 0.88, 0.89, 1.1], "600 K": [0.99, 0.99, 1.0, 1.2], "900 K": [1.2, 1.2, 1.2, 1.5]}, "seebeck_mass_in_electron_masses": {"300 K": [1.9, 1.9, 1.9, 1.9], "600 K": [1.9, 1.9, 1.9, 1.9], "900 K": [2.0, 2.0, 2.0, 2.0]}, "highest_power_factor_over_relaxation_time_1e10_W_per_m_K2_s": {"300 K": 13, "600 K": 29, "900 K": 41}, "doping_at_that_power_factor_per_cm3": {"300 K": 2e+20, "600 K": 4e+20, "900 K": 7e+20}, "seebeck_coefficient_at_that_power_factor_microvolt_per_K": {"300 K": 144, "600 K": 158, "900 K": 170}, "gap_of_these_bands_eV": 3.23}, "ground_state": {"method": "r²SCAN", "program": "dft", "energy_above_hull_meV_per_atom": 37, "magnetic_order": "none"}, "notes_on_the_results": {"notes": ["The bands have a gap of 3.23 eV, against a gap of 3.51 eV without spin–orbit coupling.", "Within 0.3 eV of their top, the valence bands have maxima at the zone-boundary point k = (0.5, 0, 0) (one valley, shared by 2 bands), at the zone-boundary point k = (0, 0, 0.5) (one valley, 0.03 eV lower) and at the zone-boundary point k = (0, 0.5, 0.5) (one valley, 0.22 eV lower). Here k is in the reciprocal axes of the conventional cell. Valleys with a barrier of under 15 meV between them count as one. Where two bands cross, the interpolation can make the crossing look like a valley.", "The sums count the calculated bands' states within 1.2 eV of the band edges, with BoltzTraP2's limit on the Fermi function's argument (fd._FD_XMAX) set to 60. For the second set, our script finds the mean squared velocity at each energy in bins of 0.005 meV, on up to eight randomly shifted k-meshes.", "BoltzTraP2 interpolated the bands from 756 k-points that symmetry leaves distinct, and misses further points near the edges by about 1 meV. The crystal's lattice planes lie up to 11.8 Å apart, so each k-point near a band edge was put on a line of 16 across the zone, at right angles to those planes. As a check, the sums were repeated with lines of half as many, and with a Fourier series that is smoother from one line to the next, each time with other random shifts. That changes the given tables of Seebeck coefficients and conductivities by 1% or less, with a coefficient's size taken as at least 86 μV/K and at most 500.", "The remaining notes are on the crystal's structure and ground state.", "The crystal's relaxation began in space group Pba2 with 40 atoms in the primitive cell, and ended within 0.03 Å of a smaller cell in that group."]}, "run_times": {"this_property": ["r²SCAN+SOC single point with band energies, 3 runs (20 atoms, 32 k-points): from 71 s (bands at 36 k-points) to 95 s (bands at 84 k-points) on 16 vCPUs (Intel Xeon), summing to 4.1 min.", "r²SCAN+SOC single point with band energies, 3 runs (20 atoms, 32 k-points, bands at 194 k-points): 5.3 to 11 min each on 16 vCPUs (Intel Xeon), summing to 23 min.", "BoltzTraP2, band interpolation and Boltzmann transport, 3 runs (20 atoms, 32 bands): from 35 s (403 irreducible k-points) to 53 s (756 irreducible k-points) on 4 vCPUs (AMD EPYC), summing to 2.4 min.", "BoltzTraP2, band interpolation and search for valleys (20 atoms, 32 bands, 180 irreducible k-points): 2 s on 4 vCPUs (Intel Xeon).", "Together these used 7.5 vCPU-hours."]}}